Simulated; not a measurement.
{"formula": "Al2(CN2)3", "space_group": "R-3c", "property": "point defect", "of": {"defect": "Co on Al's site"}, "method": {"name": "HSE06 supercell at one k-point, with the atoms held where r²SCAN left them after a search in PBEsol, and corrected for its size", "program": "VASP 6.6.1, with our DFT code for the band gap and the permittivities, and pydefect 0.10.1 for the correction", "known_error": "Twelve levels of V to Ni in five semiconductors, none an oxide or halide, lay 0.2 eV too near the valence band on average and up to 0.75; it binds localised holes less deeply than our study in r²SCAN, by up to 2 eV in the widest gaps."}, "notes": ["Charges from +2 to −2 were calculated, in a supercell of 88 atoms whose images lie 10.9 Å apart. There, at one mean-value k-point, away from Γ, VASP relaxed 23 defect structures with PBEsol, and then, with r²SCAN, the best at each charge that the defect held. A relaxation stops, often at its first step in the second functional, once it is predicted to gain under 4 meV more in the first or 8 meV in the second, and that gain is counted. One that runs out of steps may have up to 50 meV left. The size correction (after Kumagai and Oba) uses a static permittivity of 5.9 to 14.1 by axis.", "An electron that might trap itself beside it wasn't sought.", "The remaining notes are on the crystal's structure and ground state.", "The gap in r²SCAN is typically 20 to 30% too narrow, by our tests."], "caution": "Some of these results are doubtful; see the notes after them.", "structure": {"cell": {"a": 5.429, "c": 27.472}, "sites": [["Al", "12c", 0, 0, 0.1652], ["C", "18e", 0.3137, 0, 0.25], ["N", "36f", 0.001, 0.3874, 0.54]], "relaxed_in": "r²SCAN", "starting_structure": "a calculated one from the Alexandria database"}, "values": {"stable_charges": null, "transition_levels": null}, "ground_state": {"method": "r²SCAN", "program": "our DFT code", "energy_above_hull_meV_per_atom": 70, "magnetic_order": "none"}, "notes_on_the_results": {"notes": ["VASP then ran HSE06 on six of the defect's structures and on the perfect cell, with the atoms held. Those are the states that were stable in r²SCAN or might become so, with any other spin that lay lowest in PBEsol but that neither of the two could hold, and the hybrid hasn't tested any other charge. The valence-band top is the perfect cell's highest level, moved by r²SCAN's step from its k-point to the true top, and the gap of 4.2 eV is HSE06's by our DFT code.", "Its levels in HSE06 aren't settled, since the study in r²SCAN, with self-interaction taken out, traps a hole on it, and the hybrid binds it less than that study does, and by under 0.6 eV if at all, on a structure from that study.", "Counting from the valence-band top, the study from r²SCAN's energies, in the same gap, has (+1/0) at 0.71 eV; (0/−1) at 2.21 eV; (−1/−2) at 4.17 eV. That study's energy at a charge of +1 isn't plain r²SCAN's, whose self-interaction tends to spread a carrier. The trapped hole's energy is taken from its orbital, as calculated in the same structure without that carrier.", "These further numbers aren't settled. By HSE06's own states, at +2, +1, 0, −1 and −2, (+1/0) lies 0.04 eV above the valence-band top, and (0/−1) lies 1.51 eV above the valence-band top."]}, "run_times": {"this_property": ["Our DFT code, r²SCAN single point (22 atoms, 49 k-points): 4 s on 4 vCPUs (AMD EPYC 9R45).", "Our DFT code, HSE06 single point with band energies (22 atoms, 25 k-points, bands at 2 k-points): 28 s on 16 vCPUs (AMD EPYC).", "Our DFT code, r²SCAN single point with band energies (22 atoms, 108 k-points, bands at 4 k-points): 8 s on 4 vCPUs (AMD EPYC).", "Our DFT code, r²SCAN DFPT Γ-point phonons, permittivity and Born charges with their ground state (22 atoms, 49 k-points, further k-points of its own for the field's response): 25 s on 16 vCPUs (AMD EPYC).", "pydefect, finite-size charge corrections, 35 runs: 2 to 5 s each on 4 vCPUs (AMD EPYC), summing to 87 s.", "Its runs, timed or not, include those on the perfect crystal, and the semilocal search for the defect's structures."]}}